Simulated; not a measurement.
{"series": "Core levels of the products of the adsorption of the carboxylic acids, RCOOH, on Si(100)-(2×1), with one OH and one H on each dimer, and every OH on the same side of the row", "what_changes": "the group R", "about": "These values are gathered from the members' own records, and the series may have further members that aren't given here. A pair of members is compared in the methods that have both. The methods disagree on it if two put it in opposite orders, each by more than any stated margin, and it's otherwise too close to tell if one is within that margin. Signs are counted likewise. A percentage is null where the mean size is within the margin. Agreement between methods doesn't show that they're right.", "quantities": [{"quantity": "O 1s binding energy from the clean face's vacuum level, in eV", "methods_and_checks": ["Plane-wave PAW DFT in VASP 6.6.1, as the difference of total energies with and without a core hole, corrected on a surface for the hole's periodic images. Each functional takes the same structure, which r²SCAN+rVV10 in our DFT code relaxed, mostly from a learned potential's proposal. Each element's binding energies are tied to one measured line, so the functionals' agreement on their size shows little, and it's their changes between members that test them. The runs have a frozen core, and on our test molecules r²SCAN's 2p shifts of Al, Si, P and S were on average 6 to 7% larger than all-electron PySCF's, by up to 0.6 eV, and some metals' were off by as large a share or more. A small shift whose initial- and final-state parts nearly cancel can be off by a larger one. A member with unlike atoms of an element gives the sort that its note names. Unless the quantity names an element, that atom can be of another element from one member to the next, as the one that binds comes first. Outside metals each face has its own zero, its vacuum level, so a change of binding energy between faces includes that of their potentials, and spectra wouldn't show it as it stands. Members can differ in their site and coverage, and their own records have the known errors."], "members": [{"member": "HCOOH", "note": "1s of O in CH2O2, bonded to C, and to Si of the surface", "r²SCAN": 536.26, "HSE06": 536.23, "PBEsol": 536.31}, {"member": "AcOH", "note": "1s of O in C2H4O2, bonded to C, and to Si of the surface", "r²SCAN": 536.19, "HSE06": 536.16, "PBEsol": 536.24}, {"member": "EtCOOH", "note": "1s of O in C3H6O2, bonded to C, and to Si of the surface", "r²SCAN": 536.35, "HSE06": 536.31, "PBEsol": 536.41}, {"member": "CF3COOH", "note": "1s of O in C2HF3O2, bonded to C, and to Si of the surface", "r²SCAN": 536.58, "HSE06": 536.56, "PBEsol": 536.59}], "agreement": {"margin": 0.1, "all methods": {"on_each_member's_sign": {"agree": 4, "disagree": 0}, "on_each_pair's_order": {"agree": 4, "disagree": 0}}, "HSE06 against r²SCAN": {"on_each_member's_sign": {"agree": 4, "disagree": 0}, "on_each_pair's_order": {"agree": 4, "disagree": 0}, "mean_difference": -0.03, "mean_absolute_difference_as_percent_of_the_mean_size": 0.0, "mean_absolute_difference_in_changes_between_members_as_percent_of_their_mean_size": 4.8}, "PBEsol against r²SCAN": {"on_each_member's_sign": {"agree": 4, "disagree": 0}, "on_each_pair's_order": {"agree": 4, "disagree": 0}, "mean_difference": 0.0425, "mean_absolute_difference_as_percent_of_the_mean_size": 0.0, "mean_absolute_difference_in_changes_between_members_as_percent_of_their_mean_size": 11.9}}}, {"quantity": "shift of the named atom's line from the free molecule's, in eV", "methods_and_checks": ["Plane-wave PAW DFT in VASP 6.6.1, as the difference of total energies with and without a core hole, corrected on a surface for the hole's periodic images. Each functional takes the same structure, which r²SCAN+rVV10 in our DFT code relaxed, mostly from a learned potential's proposal. Each element's binding energies are tied to one measured line, so the functionals' agreement on their size shows little, and it's their changes between members that test them. The runs have a frozen core, and on our test molecules r²SCAN's 2p shifts of Al, Si, P and S were on average 6 to 7% larger than all-electron PySCF's, by up to 0.6 eV, and some metals' were off by as large a share or more. A small shift whose initial- and final-state parts nearly cancel can be off by a larger one. A member with unlike atoms of an element gives the sort that its note names. Unless the quantity names an element, that atom can be of another element from one member to the next, as the one that binds comes first. Outside metals each face has its own zero, its vacuum level, so a change of binding energy between faces includes that of their potentials, and spectra wouldn't show it as it stands. Members can differ in their site and coverage, and their own records have the known errors."], "members": [{"member": "HCOOH", "note": "1s of O in CH2O2, bonded to C, and to Si of the surface; counted from free HCOOH's O bonded to C", "HSE06": -2.65, "PBEsol": -2.65}, {"member": "AcOH", "note": "1s of O in C2H4O2, bonded to C, and to Si of the surface; counted from free AcOH's O bonded to C", "HSE06": -2.04, "PBEsol": -2.02}, {"member": "EtCOOH", "note": "1s of O in C3H6O2, bonded to C, and to Si of the surface; counted from free EtCOOH's O bonded to C", "HSE06": -1.75, "PBEsol": -1.72}, {"member": "CF3COOH", "note": "1s of O in C2HF3O2, bonded to C, and to Si of the surface; counted from free CF3COOH's O bonded to C", "HSE06": -2.94, "PBEsol": -2.89}]}, {"quantity": "C 1s binding energy from the clean face's vacuum level, in eV", "methods_and_checks": ["Plane-wave PAW DFT in VASP 6.6.1, as the difference of total energies with and without a core hole, corrected on a surface for the hole's periodic images. Each functional takes the same structure, which r²SCAN+rVV10 in our DFT code relaxed, mostly from a learned potential's proposal. Each element's binding energies are tied to one measured line, so the functionals' agreement on their size shows little, and it's their changes between members that test them. The runs have a frozen core, and on our test molecules r²SCAN's 2p shifts of Al, Si, P and S were on average 6 to 7% larger than all-electron PySCF's, by up to 0.6 eV, and some metals' were off by as large a share or more. A small shift whose initial- and final-state parts nearly cancel can be off by a larger one. A member with unlike atoms of an element gives the sort that its note names. Unless the quantity names an element, that atom can be of another element from one member to the next, as the one that binds comes first. Outside metals each face has its own zero, its vacuum level, so a change of binding energy between faces includes that of their potentials, and spectra wouldn't show it as it stands. Members can differ in their site and coverage, and their own records have the known errors."], "members": [{"member": "HCOOH", "note": "1s of C in CH2O2, bonded to H and 2 O, and to Si of the surface", "r²SCAN": 291.62, "HSE06": 291.71, "PBEsol": 291.59}, {"member": "AcOH", "note": "1s of C in C2H4O2, bonded to 2 O and C, and to Si of the surface", "r²SCAN": 291.72, "HSE06": 291.84, "PBEsol": 291.74}, {"member": "EtCOOH", "note": "1s of C in C3H6O2, bonded to 2 O and C, and to Si of the surface", "r²SCAN": 291.71, "HSE06": 291.83, "PBEsol": 291.73}, {"member": "CF3COOH", "note": "1s of C in C2HF3O2, bonded to 2 O and C, and to Si of the surface", "r²SCAN": 292.29, "HSE06": 292.44, "PBEsol": 292.25}], "agreement": {"margin": 0.1, "all methods": {"on_each_member's_sign": {"agree": 4, "disagree": 0}, "on_each_pair's_order": {"agree": 3, "disagree": 0, "too_close_to_tell": 3}}, "HSE06 against r²SCAN": {"on_each_member's_sign": {"agree": 4, "disagree": 0}, "on_each_pair's_order": {"agree": 3, "disagree": 0, "too_close_to_tell": 3}, "mean_difference": 0.12, "mean_absolute_difference_as_percent_of_the_mean_size": 0.0, "mean_absolute_difference_in_changes_between_members_as_percent_of_their_mean_size": 8.9}, "PBEsol against r²SCAN": {"on_each_member's_sign": {"agree": 4, "disagree": 0}, "on_each_pair's_order": {"agree": 3, "disagree": 0, "too_close_to_tell": 3}, "mean_difference": -0.0075, "mean_absolute_difference_as_percent_of_the_mean_size": 0.0, "mean_absolute_difference_in_changes_between_members_as_percent_of_their_mean_size": 11.4}}}, {"quantity": "shift from the substrate's own line, of a surface atom that the species has changed, in eV", "methods_and_checks": ["Plane-wave PAW DFT in VASP 6.6.1, as the difference of total energies with and without a core hole, corrected on a surface for the hole's periodic images. Each functional takes the same structure, which r²SCAN+rVV10 in our DFT code relaxed, mostly from a learned potential's proposal. Each element's binding energies are tied to one measured line, so the functionals' agreement on their size shows little, and it's their changes between members that test them. The runs have a frozen core, and on our test molecules r²SCAN's 2p shifts of Al, Si, P and S were on average 6 to 7% larger than all-electron PySCF's, by up to 0.6 eV, and some metals' were off by as large a share or more. A small shift whose initial- and final-state parts nearly cancel can be off by a larger one. A member with unlike atoms of an element gives the sort that its note names. Unless the quantity names an element, that atom can be of another element from one member to the next, as the one that binds comes first. Outside metals each face has its own zero, its vacuum level, so a change of binding energy between faces includes that of their potentials, and spectra wouldn't show it as it stands. Members can differ in their site and coverage, and their own records have the known errors."], "members": [{"member": "HCOOH", "note": "2p3/2 of surface Si bonded to O and 2 Si, and to O of the species", "r²SCAN": 1.68, "HSE06": 1.65, "PBEsol": 1.49}, {"member": "AcOH", "note": "2p3/2 of surface Si bonded to O and 2 Si, and to O of the species", "r²SCAN": 1.69, "HSE06": 1.67, "PBEsol": 1.5}, {"member": "EtCOOH", "note": "2p3/2 of surface Si bonded to O and 2 Si, and to O of the species", "HSE06": 1.69, "PBEsol": 1.53}, {"member": "CF3COOH", "note": "2p3/2 of surface Si bonded to O and 2 Si, and to O of the species", "r²SCAN": 1.79, "HSE06": 1.77, "PBEsol": 1.59}]}]}